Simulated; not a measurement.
{"formula": "C14H15Br2NO", "space_group": "P-1", "property": "orbital make-up of the electronic states", "method": {"name": "r²SCAN+rVV10, with Löwdin's projections of the states", "program": "our DFT code", "known_error": "In our tests on 61 crystals, our DFT code and VASP agreed within 0.05 eV on a centre and 1 point on a share nine times in ten, but another choice of orbitals often changes a share by 10 to 60% of itself, and typically moves a centre by 0.1 eV, or by 0.3 for an early metal's d and 0.7 for a metal's p."}, "notes": ["Our DFT code projects the states on free atoms' orbitals, made orthogonal by Löwdin's method, and our own script averages over energy, so counts and shares are approximate.", "A shell's centre is the mean energy of the middle 80% of its filled states, over all its element's atoms, and its marks are the means around their 10% and 90% points. Its count includes its share of the bonds, so a formally empty shell has one too.", "Energies are from the valence-band top, and states are counted down to −12 eV. A shell may have gaps between its marks, so its centre is a mean and needn't be a level. Weight in a distant band can pull a mark far out, and the centre too.", "The shares of the highest filled and the lowest empty state are means over any states that are degenerate with them. Those within 0.3 eV can differ, since a flatter band nearby can outweigh that state.", "The rest of the states lies in shells that aren't named, such as most elements' outer s, or in no orbital, as between the atoms.", "These states are calculated without spin–orbit coupling, which would split Br 4p.", "The remaining notes are on the crystal's structure and ground state.", "In a crystal of molecules, the gap in r²SCAN+rVV10 was typically 35 to 45% narrower than by G₀W₀ in our tests."], "caution": "Some of these results are doubtful; see the notes after them.", "structure": {"cell": {"a": 5.501, "b": 8.421, "c": 14.466, "alpha": 89.22, "beta": 85.65, "gamma": 74.1}, "sites": [["C", "2i", 0.0116, 0.4674, 0.3424], ["C", "2i", 0.0125, 0.3077, 0.7816], ["C", "2i", 0.0391, 0.6428, 0.3184], ["C", "2i", 0.0611, 0.2327, 0.9699], ["C", "2i", 0.1156, 0.0859, 0.5912], ["C", "2i", 0.1626, 0.6614, 0.0559], ["C", "2i", 0.1795, 0.6259, 0.1495], ["C", "2i", 0.1923, 0.9643, 0.6698], ["C", "2i", 0.2281, 0.5026, 0.592], ["C", "2i", 0.2394, 0.2032, 0.8114], ["C", "2i", 0.2605, 0.1667, 0.9054], ["C", "2i", 0.2828, 0.3255, 0.56], ["C", "2i", 0.4493, 0.9583, 0.7047], ["C", "2i", 0.4669, 0.1215, 0.7471], ["H", "2i", -0.0016, 0.6003, 0.7202], ["H", "2i", 0.0772, 0.9083, 0.4263], ["H", "2i", 0.0464, -0.0081, 0.7276], ["H", "2i", 0.1776, 0.3978, 0.3766], ["H", "2i", 0.1986, 0.8421, 0.6432], ["H", "2i", 0.2103, 0.5847, 0.5324], ["H", "2i", 0.2339, 0.646, 0.3267], ["H", "2i", 0.2459, 0.0446, 0.5302], ["H", "2i", 0.3175, 0.6086, 0.0053], ["H", "2i", 0.3922, 0.5171, 0.6258], ["H", "2i", 0.3671, 0.905, 0.2124], ["H", "2i", 0.436, 0.0858, 0.927], ["H", "2i", 0.4036, 0.0797, 0.3522], ["H", "2i", 0.491, 0.8627, 0.7578], ["H", "2i", 0.4996, 0.2053, 0.6927], ["O", "2i", 0.4457, 0.2558, 0.5], ["N", "2i", 0.1247, 0.2529, 0.6102], ["Br", "2i", 0.0921, 0.1772, 0.0971], ["Br", "2i", 0.4888, 0.4724, 0.1795]], "relaxed_in": "r²SCAN+rVV10", "starting_structure": "a measured one from the Crystallography Open Database"}, "values": {"filled_shells": {"C 2p": {"electrons_per_atom": 2.8, "centre_eV": -4.81, "lower_mark_eV": -8.9, "upper_mark_eV": -1.5}, "H 1s": {"electrons_per_atom": 0.7, "centre_eV": -5.03, "lower_mark_eV": -9.6, "upper_mark_eV": -2.3}, "O 2p": {"electrons_per_atom": 4.7, "centre_eV": -2.72, "lower_mark_eV": -6.2, "upper_mark_eV": -0.4}, "N 2p": {"electrons_per_atom": 3.4, "centre_eV": -4.82, "lower_mark_eV": -10.3, "upper_mark_eV": -0.3}, "Br 4p": {"electrons_per_atom": 5.0, "centre_eV": -2.51, "lower_mark_eV": -5.6, "upper_mark_eV": -0.9}}, "shares_within_0.3_eV_of_the_valence_band_top_percent": {"C 2p": 34, "N 2p": 27, "O 2p": 16, "Br 4p": 12, "H 1s": 8, "the rest": 2}, "shares_within_0.3_eV_of_the_conduction_band_bottom_percent": {"C 2p": 66, "Br 4p": 12, "H 1s": 5, "the rest": 17}, "shares_of_the_highest_filled_state_percent": {"N 2p": 36, "C 2p": 28, "O 2p": 18, "H 1s": 10, "Br 4p": 6, "the rest": 2}, "shares_of_the_lowest_empty_state_percent": {"C 2p": 80, "Br 4p": 3, "H 1s": 2, "the rest": 15}}, "ground_state": {"method": "r²SCAN+rVV10", "program": "our DFT code", "energy_above_hull_meV_per_atom": 197, "magnetic_order": "none"}, "notes_on_the_results": {"notes": ["What a shell has below the lowest energy that is counted, as in the 2s bands of N, O and F, is left out, so its count can be short. That limit may run through a band here, so the marks and centres of N 2p may depend on it."]}, "run_times": {"this_property": ["Our DFT code, r²SCAN+rVV10 single point with density of states (66 atoms, 45 k-points, 308-point k-mesh for the density of states): 3.6 min on 16 vCPUs (Intel Xeon)."]}}